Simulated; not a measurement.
{"formula": "BaMoO3", "space_group": "C222_1", "property": "piezoelectric response", "method": {"name": "r²SCAN+U (U = 2.7 eV on Mo), from the Berry phases and stresses of strained cells, the Born charges and the vibrations at Γ, at 0 K, with those charges from Berry phases, and with the electronic permittivity in PBEsol+U (U = 4.38 eV on Mo), in its magnetic order and averaged over that order's domains", "program": "dft", "known_error": "In our tests of r²SCAN on three crystals like wurtzite, d₃₃ was 2 to 20% from the measured one, and a soft crystal's coefficients, or those whose electrons' and atoms' parts largely cancel, can be much further off; none of those tests was on a magnet."}, "notes": ["The coefficients are the independent ones of one structural domain, in Voigt's notation, with x along a and y in the plane of a and b. e is for a held strain, and d for a free crystal. Both change sign in the inverted crystal.", "The remaining notes are on the crystal's structure and ground state.", "The gap in r²SCAN+U may be too narrow, but a U on Mo or W can also open a gap in a crystal that is really a metal.", "r²SCAN+U can choose the wrong magnetic order, or give one to a crystal that really has none.", "With a U, an order of the d orbitals can distort a crystal far more than it really does."], "caution": "The crystal's structure or ground state is in some doubt; see the notes after the results.", "values": {"largest_longitudinal_e_C_per_m2": 0.2, "largest_longitudinal_d_pC_per_N": 2.3, "largest_shear_d_pC_per_N": 7.9, "size_of_hydrostatic_d_pC_per_N": 0.0, "largest_longitudinal_g_mV_m_per_N": 7.9, "largest_thickness_coupling_k2_percent": 0.1, "largest_shear_thickness_coupling_k2_percent": 0.6, "largest_clamped_film_e31f_C_per_m2": 0.31, "largest_harvesting_figure_GPa": 0.53, "e_C_per_m2": {"e14": 0.1, "e25": 0.31, "e36": 0.1}, "d_pC_per_N": {"d14": 2.1, "d25": 7.9, "d36": 1.7}, "elastic_constants_GPa": {"C11": 189, "C12": 82.4, "C13": 52.0, "C22": 191, "C23": 71.1, "C33": 124, "C44": 45.2, "C55": 39.6, "C66": 58.2}}, "structure": {"cell": {"a": 5.899, "b": 10.099, "c": 9.685}, "sites": [["Ba", "4a", 0.0025, 0, 0], ["Ba", "4b", 0, 0.6729, 0.25], ["Mo", "8c", 0.0001, 0.3361, 0.3862], ["O", "4a", 0.5036, 0, 0], ["O", "4b", 0, 0.182, 0.25], ["O", "8c", 0.2337, 0.4132, 0.2568], ["O", "8c", 0.247, 0.2509, 0.0056]], "relaxed_in": "r²SCAN+U (U = 2.7 eV on Mo)", "starting_structure": "a calculated one from the Open Quantum Materials Database"}, "ground_state": {"method": "r²SCAN+U", "program": "dft", "energy_above_hull_meV_per_atom": 73, "magnetic_order": "antiferromagnetic"}, "notes_on_the_results": {"notes": ["Perturbation theory here doesn't take r²SCAN with spin, so the electronic permittivity, on which k² and g rest in part, is PBEsol+U's. HSE06 gave no electronic permittivity. One of its runs stopped before its end. So PBEsol stood in for HSE06, with a U of 4.38 eV on Mo. In our tests PBEsol+U's value was 8 to 34% above HSE06's in seven magnets, and 81% in one with a narrow gap, so it doesn't compare well with another crystal's in HSE06. A soft polar vibration may need a finer k-mesh than this calculation has, so the values are less certain than usual.", "The longitudinal e is largest in size along (x, y, z) = (0.58, 0.58, 0.58), at +0.20 C/m². Of that, −0.03 comes from the electrons with the atoms held, and +0.23 from the atoms' shifts.", "A plate's most nearly longitudinal thickness vibration has a coupling k² of up to 0.1%, with the plate's normal along (x, y, z) = (0.59, 0.59, 0.54). Along it, the stiffness against stretching is 168 GPa. A shear thickness vibration's k² is up to 0.6%, with the normal along (x, y, z) = (0.73, 0.68, 0.00). Its motion is along (x, y, z) = (0.00, 0.00, 1.00), with an e of 0.20 C/m² in size and a stiffness at zero field of 42.2 GPa.", "In a film that its substrate holds in the plane, the transverse coefficient e₃₁,f, which is the charge on its faces for a stretch in the plane, is up to 0.31 C/m² in size, with the film's normal along b. With that normal, e₃₁,f is −0.31 C/m² for a stretch along (x, y, z) = (0.71, 0.00, −0.71), against +0.31 for one across that. Of the −0.31, +0.04 comes from the electrons with the atoms held, and −0.35 from the atoms' shifts, to which the vibration at 399 cm⁻¹ (96% O, by kinetic energy) gives −0.25. The harvesting figure e₃₁,f²/ε is up to 0.53 GPa, with the normal along b.", "In size, the largest longitudinal d is 2.3 pC/N, along (x, y, z) = (0.58, 0.58, 0.58). The largest voltage coefficient g of a plate with electrodes on its faces, which is d over the free crystal's permittivity, both along its normal, is 7.9 mV m/N, along (x, y, z) = (0.65, 0.65, 0.40). The largest shear coefficient of any cut is 7.9 pC/N in size, with the field along b, and the shear in the plane normal to the field. The crystal isn't polar, so an equal pressure on all sides gives no polarisation.", "For comparison, the crystal was relaxed again and calculated wholly in PBEsol, with a U of 4.38 eV on Mo. Its volume there is 2.3% smaller. Its gap on the k-mesh is then 1.18 eV. That gives a largest longitudinal e of 0.30 C/m² and d of 4.1 pC/N. That relaxation, and any run in PBEsol with phonons or Berry phases, count in this record's times, but not in its values.", "The remaining notes are on the crystal's structure and ground state.", "The crystal's relaxation began in space group P6_3/mmc with 20 atoms in the primitive cell, and didn't keep that symmetry.", "The crystal lies 73 meV per atom above another structure of this formula, one built by analogy with a form of SrMoO₃, in space group P4/mmm.", "Another structure of this formula, one from the Materials Project in space group P4/mmm, lies 54 meV per atom below the crystal.", "A U works against bonds between atoms of Mo or W, and favours moments in their place: in our tests with r²SCAN, it removed the pairs of MoO₂'s measured structure, and took the real La₂Mo₂O₇ from 9 to 67 meV per atom above the hull. This crystal has such bonds, so its energy above the hull is probably too high. Here such atoms have moments and lie near enough to bond, so those moments, the structure and any gap may be false."]}, "run_times": {"this_property": ["r²SCAN+U finite-difference Γ-point phonons with their ground state (40 atoms, 54 k-points, spin-polarised): 56 min on 16 vCPUs (AMD EPYC).", "r²SCAN+U single point with Berry-phase polarisation, 70 runs (40 atoms, spin-polarised): from 79 s (96 k-points) to 5.0 min (112 k-points) on 16 vCPUs, summing to 3.7 h.", "HSE06 single point (40 atoms, 16 k-points, spin-polarised): 2.3 h on 16 vCPUs (AMD EPYC).", "HSE06 DFPT permittivity and Born charges with their ground state, unfinished (40 atoms, 16 k-points, spin-polarised): 10 h on 32 vCPUs (AMD EPYC).", "PBEsol+U single point, 2 runs (40 atoms, 16 k-points, spin-polarised): 50 to 67 s each on 4 vCPUs (AMD EPYC).", "PBEsol+U search for the lowest filling of the orbitals (40 atoms, 6 k-points, spin-polarised, light settings): 11 min on 4 vCPUs (AMD EPYC).", "PBEsol+U single point (40 atoms, 72 k-points, spin-polarised): 69 s on 16 vCPUs (AMD EPYC).", "PBEsol+U single point with band energies, 3 runs (40 atoms, 72 k-points, spin-polarised): from 78 s (bands at 24 k-points) to 2.3 min (bands at 69 k-points) on 16 vCPUs (AMD EPYC), summing to 5.2 min.", "PBEsol+U DFPT permittivity and Born charges with their ground state (40 atoms, 54 k-points, further k-points of its own for the field's response, spin-polarised): 4.1 min on 16 vCPUs (AMD EPYC).", "PBEsol+U relaxation, 2 runs (40 atoms, spin-polarised): 66 s (72 k-points, 2 steps) and 2.2 min (16 k-points, 15 steps) on 16 vCPUs (AMD EPYC).", "PBEsol+U single point with band energies, 3 runs (40 atoms, 72 k-points, spin-polarised): from 1.7 min (bands at 30 k-points) to 2.9 min (bands at 68 k-points) on 16 vCPUs (AMD EPYC), summing to 6.9 min.", "PBEsol+U DFPT Γ-point phonons, permittivity and Born charges with their ground state (40 atoms, 54 k-points, further k-points of its own for the field's response, spin-polarised): 38 min on 16 vCPUs (AMD EPYC).", "PBEsol+U single point with Berry-phase polarisation, 9 runs (40 atoms, 96 k-points, spin-polarised): 73 s to 2.4 min each on 16 vCPUs, summing to 17 min.", "Together these used 452 vCPU-hours."]}}